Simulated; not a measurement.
{"title": "Mo dissolved in Ti₂N", "series": ["Guests in Ti₂N, between the sites", "Guests in Ti₂N, on the Ti site", "Mo in conducting nitrides, between the sites", "Mo in conducting nitrides, on a metal's site"], "method": "Plane-wave PAW DFT in our DFT code, in a neutral periodic cell of the ideal crystal, of fixed size, at 0 K, with no zero-point energy or spin–orbit coupling. The learned potential PET-MAD-S 1.6 proposed starting structures, and gives none of the values. r²SCAN relaxed them with quicker settings: a 2×2×2 k-mesh, a smearing of 0.2 eV, coarser grids, larger cores for a host's late metals, and plane waves that fade out around 390 eV. r²SCAN's energies are single points at those structures, on a 6×6×6 mesh (interpolated from a coarser one) with that cutoff at 510 eV and a search for lower electronic and magnetic states, and are extrapolated from a smearing of 0.1 eV to none. PBEsol, RPBE and optB86b-vdW gave single points on the coarse mesh, with spin only where r²SCAN has moments and with those structures stretched to each one's own lattice, and take r²SCAN's correction for the mesh.", "definitions": "A solution energy is that of putting one guest atom in the crystal, and is positive where that costs energy. The guest comes from body-centred cubic Mo. A removed host atom goes to a reservoir at either of two limits. Each is where the host meets that pure element (hexagonal close-packed Ti; N₂ gas) or, if that comes first, where the other element's vacancies cost nothing. Each method has its own limits, which are named as in r²SCAN. These are outer bounds, which ignore antisites, the host's other compounds and any that the guest would form. A relaxation volume is by how much the defect would swell the crystal at a fixed shape (which the bulk modulus also assumes), from the cell's pressure. The strain energy is roughly what that swelling would take off the solution energy, and hasn't been taken off. A route's highest saddle includes the making of any vacancy, and so is its activation energy in equilibrium, along its easiest direction. Routes and sites that aren't listed aren't compared, and may be lower.", "known_errors": "These solution energies haven't been checked against measurements. Interstitials' barriers in compounds haven't been checked against measurements. In compounds, activation energies were on average 51% off the measured ones, and 9 of 10 were too high. That misses our mark for the values. In tests, a final mesh 1.6 times as dense moved 9 solution energies by 0.03 eV on average (0.9% of their size, and 0.06 eV at most). Cells of twice the size moved 15 solution energies by 0.05 eV on average (1.4% of their size, and 0.19 eV at most). VASP in our DFT code's place moved 9 solution energies by 0.01 eV on average (0.3% of their size, and 0.03 eV at most).", "doubts": ["Some of these results are doubtful; see the notes after them."], "host": {"name": "Ti₂N", "structure": "anti-rutile", "space_group": "P4_2/mnm (136)", "r²SCAN lattice constants, Å": [4.935, 4.935, 3.023], "r²SCAN bulk modulus, GPa": 217, "supercell": "96 sites, at least 11.57 Å from their images", "formation energy, eV per atom": {"r²SCAN": -1.47, "PBEsol": -1.47, "RPBE": -1.18, "optB86b-vdW": -1.45}, "r²SCAN chemical potentials, in eV from the pure elements'": {"Ti-rich": {"Ti": 0.0, "N": -4.4}, "N-rich": {"Ti": -2.2, "N": 0.0}}}, "sites": {"on the Ti site": {"solution energy, eV": {"against pure Ti": {"r²SCAN": 1.37, "PBEsol": 1.25, "RPBE": 1.24, "optB86b-vdW": 1.26}, "Ti-rich": {"r²SCAN": 1.37, "PBEsol": 1.25, "RPBE": 1.24, "optB86b-vdW": 1.26}, "N-rich": {"r²SCAN": -0.83, "PBEsol": -0.96, "RPBE": -0.54, "optB86b-vdW": -0.92}}, "agreement": "r²SCAN, PBEsol, RPBE and optB86b-vdW put its value against pure Ti from 1.24 to 1.37 eV, a spread of 9% of r²SCAN's value.", "in r²SCAN": {"guest's nearest atoms' distances, Å": {"N": [2.07, 2.13, 2.13]}, "guest's moment, μB": 0.0, "relaxation volume, Å³": -0.5, "those distances in the perfect crystal, Å": {"N": [2.07, 2.07, 2.07]}, "guest's distance from the site, Å": 0.03, "largest move of a host atom, Å": 0.04, "strain energy of the fixed cell, eV": 0.0, "atoms around the guest (x y z from it, Å)": "N -1.47 -1.47 0.00; N 1.05 1.05 -1.52; N 1.05 1.05 1.53; Ti 2.03 2.03 0.00; Ti -2.43 -0.42 -1.52; Ti -2.43 -0.42 1.52; Ti -0.42 -2.43 -1.52; Ti -0.42 -2.43 1.52; Ti 2.47 -0.45 1.50; Ti -0.45 2.47 1.50; Ti 2.47 -0.45 -1.50; Ti -0.45 2.47 -1.50; Ti 0.02 0.02 3.02; Ti 0.02 0.02 -3.02"}}, "added, as an interstitial": {"solution energy, eV": {"r²SCAN": 6.09, "PBEsol": 5.87, "RPBE": 5.85, "optB86b-vdW": 5.67}, "agreement": "r²SCAN, PBEsol, RPBE and optB86b-vdW put it from 5.67 to 6.09 eV, a spread of 7% of r²SCAN's value.", "in r²SCAN": {"form": "The guest lies off the sites, 1.32 Å from the nearest. Empty or shared site: Ti (1.3 Å from the guest). An atom of Ti (2.2 Å from the guest) lies off the sites, 2.16 Å from an atom of N.", "guest's nearest atoms' distances, Å": {"Ti": [2.16, 2.39, 2.39, 2.46, 2.72, 2.72], "N": [2.3, 2.3, 2.63, 2.71]}, "guest's moment, μB": 0.0, "relaxation volume, Å³": 14.1, "atoms around the guest (x y z from it, Å)": "Ti 1.32 -1.71 0.00; N 1.79 -0.07 1.44; N 1.79 -0.07 -1.44; Ti 0.52 1.72 1.58; Ti 0.52 1.72 -1.58; Ti -2.23 1.04 0.00; N -0.65 2.55 0.00; N -0.64 -2.63 0.00; Ti -1.68 -1.55 1.47; Ti -1.68 -1.55 -1.47; Ti 2.85 0.96 0.00; Ti 0.83 -1.00 2.96; Ti 0.83 -1.00 -2.96; N -3.13 -0.03 1.51; N -3.13 -0.03 -1.51", "strain energy of the fixed cell, eV": 0.11}}}, "compared": {"Ti-rich": {"lowest of these sites": {"r²SCAN": "Ti site", "PBEsol": "Ti site", "RPBE": "Ti site", "optB86b-vdW": "Ti site"}, "each route's highest saddle over the guest on its lowest site, eV": {"as an interstitial": {"r²SCAN": 5.13, "PBEsol": 4.99, "RPBE": 4.96, "optB86b-vdW": 4.76}, "by Ti vacancies": {"r²SCAN": 6.88, "PBEsol": 7.11, "RPBE": 6.31, "optB86b-vdW": 6.82}}, "lowest of these routes": {"r²SCAN": "as an interstitial", "PBEsol": "as an interstitial", "RPBE": "as an interstitial", "optB86b-vdW": "as an interstitial"}}, "N-rich": {"lowest of these sites": {"r²SCAN": "Ti site", "PBEsol": "Ti site", "RPBE": "Ti site", "optB86b-vdW": "Ti site"}, "each route's highest saddle over the guest on its lowest site, eV": {"as an interstitial": {"r²SCAN": 7.33, "PBEsol": 7.2, "RPBE": 6.73, "optB86b-vdW": 6.94}, "by Ti vacancies": {"r²SCAN": 4.68, "PBEsol": 4.9, "RPBE": 4.53, "optB86b-vdW": 4.65}}, "lowest of these routes": {"r²SCAN": "by Ti vacancies", "PBEsol": "by Ti vacancies", "RPBE": "by Ti vacancies", "optB86b-vdW": "by Ti vacancies"}}}, "notes_on_the_results": {"doubts": ["With the quicker settings r²SCAN also found a structure 0.14 eV under the lowest interstitial, in which the defect has come apart or disordered the host. It isn't counted.", "The route as an interstitial has doubts, which its own record lists."]}, "run_times": ["r²SCAN relaxation of the perfect supercell, in our DFT code (96 atoms): 59 s on 16 vCPUs (AMD EPYC).", "r²SCAN single points at the full cutoff, on the fine mesh with a search for lower electronic states, and on the coarse mesh, in our DFT code, 6 runs (96 to 97 atoms): 664 to 1,671 s each on 16 vCPUs (AMD EPYC, Intel Xeon).", "single points in PBEsol, RPBE, optB86b-vdW, in our DFT code, 3 runs (96 to 97 atoms): 85 to 783 s each on 8 vCPUs (AMD EPYC, Intel Xeon).", "relaxations of a reference crystal or molecule in each functional, in our DFT code, 8 runs (1 to 6 atoms): 6 to 43 s each on 8 vCPUs (AMD EPYC).", "a search for single sites' forms with the learned potential PET-MAD-S 1.6, which only proposes structures (96 atoms): 55 s on 4 vCPUs (Intel Xeon).", "r²SCAN relaxations of one site, in our DFT code (96 atoms): 103 s on 8 vCPUs (AMD EPYC).", "a search for forms and paths with the learned potential PET-MAD-S 1.6, which only proposes structures (97 atoms): 662 s on 8 vCPUs (AMD EPYC).", "a stretch of the search for the lowest path, which is many r²SCAN relaxations and elastic bands, in our DFT code, 3 runs (97 atoms): 242 to 3,170 s each on 16 vCPUs (AMD EPYC).", "single points in HSE06, in our DFT code (97 atoms): 41 s on one H200."]}